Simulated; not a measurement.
{"formula": "Cu3NbTeSe3", "space_group": "R3m", "property": "lattice thermal conductivity", "of": {"temperature_K": 300}, "method": {"name": "the phonons' Boltzmann equation with three-phonon, four-phonon and isotope scattering, and wave-like tunnelling between branches, on forces from r²SCAN", "program": "The DFT code, phono3py 4.13 and FourPhonon 1.3, with our own scripts for the force constants", "known_error": "In our test of r²SCAN near 300 K on 44 crystals that are bonded in three dimensions, it lay typically 13% above single crystals' measured values and 50% above polycrystals', and one in ten was off by a factor of 2."}, "notes": ["Te and Se are ordered here on sites with like surroundings, over which a real sample may mix them at random. The conductivity is the ordered model's. Scattering by disorder is left out, so the disordered alloy's may be several times lower, above all where it mixes unlike masses.", "The conductivity is a mean over directions, for the perfect lattice as it is at 0 K, whether or not that survives to this temperature.", "The force constants were fitted to the forces in 170 randomly displaced supercells, with Born charges found by perturbation theory with r²SCAN.", "The strongest bonds set the cubic forces' share, which says little of a loosely held atom.", "The carriers' medians are weighted by the heat that each mode carries, and that of the free path needn't be the product of the other two. These medians follow whichever modes still carry the heat, so more scattering can raise them.", "Branches are counted from the lowest at each wavevector.", "The phonons' mesh has 1,701 wavevectors, and a listed mode's share of the heat is that of all its equivalent wavevectors together. The modes nearest Γ also stand for the longer waves that the mesh misses, so their shares, and those of the lowest frequencies, depend on the mesh.", "Tunnelling between branches is in the conductivity, and is left out of the shares of the heat and of the medians.", "The grains' walls are taken to scatter every phonon.", "Wavevectors q are in the reciprocal axes of the conventional cell.", "The values leave out spin–orbit coupling.", "The remaining notes are on the crystal's structure and ground state.", "r²SCAN puts Cu's and Ag's filled d levels too high, so such a compound's gap is typically 0.6 to 1.1 eV too narrow, and can close."], "values": {"conductivity_W_per_m_K": 4.7, "conductivity_by_axis_W_per_m_K": {"a": 4.6, "b": 4.6, "c": 5.0}, "isotopically_pure_conductivity_W_per_m_K": 4.8, "conductivity_in_100_nm_grains_W_per_m_K": 2.6, "frequency_below_which_heat_is_carried_in_100_nm_grains_cm-1": {"50%": 46, "90%": 79}, "percent_of_heat_by_the_lowest_three_branches_in_100_nm_grains": 78, "lattice_thermal_diffusivity_mm2_per_s": 2.8, "isochoric_heat_capacity_MJ_per_m3_K": 1.66, "heat_carriers": {"median_free_path_nm": 69, "median_speed_km_per_s": 1.9, "median_lifetime_ps": 30, "percent_of_heat_capacity_that_carries_half_the_heat": 0.98}, "frequency_below_which_heat_is_carried_cm-1": {"50%": 35, "90%": 69}, "percent_of_heat_by_frequency_cm-1": {"0 to 20": 20, "20 to 30": 21, "30 to 40": 17, "40 to 50": 14, "50 to 60": 10, "60 to 70": 7, "70 to 80": 4, "80 to 90": 1, "over 90": 4}, "percent_of_heat_by_branch": {"1": 27, "2": 27, "3": 33, "4": 5, "5": 3, "6": 1, "7 to 24": 4}, "modes_that_carry_the_most_heat": [{"branch": 3, "at": "q = (1/9, 0, 0)", "equivalent_wavevectors": 6, "frequency_cm-1": 18, "speed_km_per_s": 3.4, "lifetime_ps": 110, "percent_of_heat": 3.7}, {"branch": 3, "at": "q = (0, 0, 1/7)", "equivalent_wavevectors": 2, "frequency_cm-1": 17, "speed_km_per_s": 3.4, "lifetime_ps": 250, "percent_of_heat": 3.1}, {"branch": 3, "at": "q = (0, 1/9, 1/7)", "equivalent_wavevectors": 6, "frequency_cm-1": 25, "speed_km_per_s": 3.3, "lifetime_ps": 91, "percent_of_heat": 2.6}, {"branch": 3, "at": "q = (1/9, 0, 1/7)", "equivalent_wavevectors": 6, "frequency_cm-1": 26, "speed_km_per_s": 3.5, "lifetime_ps": 82, "percent_of_heat": 2.6}, {"branch": 2, "at": "q = (1/9, 0, 0)", "equivalent_wavevectors": 6, "frequency_cm-1": 12, "speed_km_per_s": 2.2, "lifetime_ps": 160, "percent_of_heat": 2.5}, {"branch": 1, "at": "q = (0, 1/9, 1/7)", "equivalent_wavevectors": 6, "frequency_cm-1": 14, "speed_km_per_s": 1.9, "lifetime_ps": 180, "percent_of_heat": 1.7}, {"branch": 1, "at": "q = (1/9, 0, 1/7)", "equivalent_wavevectors": 6, "frequency_cm-1": 14, "speed_km_per_s": 1.9, "lifetime_ps": 170, "percent_of_heat": 1.6}, {"branch": 2, "at": "q = (0, 1/9, 1/7)", "equivalent_wavevectors": 6, "frequency_cm-1": 16, "speed_km_per_s": 2.2, "lifetime_ps": 120, "percent_of_heat": 1.5}], "heat_capacity_weighted_anharmonic_linewidth_percent_of_frequency": 1.4, "cubic_forces_at_classical_thermal_displacements_percent_of_harmonic": 20, "four_phonon_percent_of_heat_carrying_phonons_scattering": 9, "tunnelling_percent_of_conductivity": 1}, "structure": {"cell": {"a": 8.19, "c": 9.767}, "sites": [["Cu", "9b", 0.165, 0.835, 0], ["Nb", "3a", 0, 0, 0.1674], ["Te", "3a", 0, 0, 0.4388], ["Se", "9b", 0.1711, 0.8289, 0.7498]], "relaxed_in": "r²SCAN", "starting_structure": "a calculated one from the Open Quantum Materials Database"}, "ground_state": {"method": "r²SCAN", "program": "dft", "energy_above_hull_meV_per_atom": 0, "magnetic_order": "none"}, "notes_on_the_results": {"notes": ["The conductivity would be 11% higher without four-phonon scattering, and 2% lower in the relaxation-time approximation.", "Our own correction for the longest sound waves, which phono3py's mesh samples poorly, gives 10% of the conductivity.", "By the fitted force constants, the lowest optical mode at Γ is 72 cm⁻¹, with 49% of its kinetic energy on Cu, 27% on Te and 24% on Se; and the lowest mode of the waves that double the cell, at q = (1/2, 0, 1/2), is 40 cm⁻¹, with 40% of its kinetic energy on Se, 32% on Cu, 15% on Nb and 13% on Te. Under 40 cm⁻¹ the fit can be off by tens of cm⁻¹, and can hide a weak instability. A mode can be low because its atoms are heavy, so these shares needn't show which atom is held most loosely.", "A separate calculation of its harmonic spectrum, by frozen waves, found no imaginary mode at its own wavevectors."]}, "run_times": {"this_property": ["Drawing of randomly displaced supercells: 2 s on 4 vCPUs (AMD EPYC).", "r²SCAN single point, 60 runs: from 11 s (40 atoms, 2×2×2 k-mesh) to 28 s (40 atoms, 12 k-points) on 16 vCPUs, summing to 17 min.", "r²SCAN single point, 114 runs: from 17 s (24 atoms, 2×2×2 k-mesh) to 54 s (40 atoms, 6 k-points) on 4 vCPUs (AMD EPYC), summing to 60 min.", "r²SCAN DFPT permittivity and Born charges with their ground state (8 atoms, 108 k-points, further k-points of its own for the field's response): 23 s on 16 vCPUs (AMD EPYC).", "phono3py and FourPhonon, phonon Boltzmann transport with three-phonon scattering and randomly sampled four-phonon processes, after a fit of force constants to given forces (8 atoms, 1,701 three-phonon q-points): 2.5 min on 16 vCPUs (AMD EPYC).", "Together these used 9.2 vCPU-hours."]}}